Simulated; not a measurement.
{"formula": "Zr4Co3Rh", "space_group": "R-3m", "property": "plasma frequency and Fermi velocity", "method": {"name": "r²SCAN", "program": "The DFT code and BoltzTraP2 26.3.1", "known_error": "In our tests on 28 metals, its plasma frequencies missed the measured ones by 13% in the median and were mostly too high, most of all in the magnets Fe and FeSn, at 1.7 and 2.6 times the measured."}, "notes": ["BoltzTraP2 interpolated the bands from 2891 irreducible k-points. The sums over the Fermi surface are at 300 K, without spin–orbit coupling. The plasma frequency is Drude's, unscreened. All electrons are taken to have one mean free path λ, which isn't calculated. Correlations that make electrons heavier are left out.", "These are the figures of the magnetic order that is given, and can change much with that order.", "The remaining notes are on the crystal's structure and ground state.", "r²SCAN puts the magnetic metals Cr, Fe and Co too low in energy beside many of their compounds, so one that has been made can seem unstable, most of all where that element is among its competing phases.", "r²SCAN can give a metal moments that are too large, or that the real one lacks, and can choose the wrong order."], "values": {"plasma_frequency_eV": 4.05, "rms_fermi_velocity_1e5_m_per_s": 4.32, "resistivity_times_mean_free_path_1e-16_ohm_m2": 13.9, "lowest_plasma_frequency_eV": 4.02, "highest_plasma_frequency_eV": 4.12, "resistivity_times_mean_free_path_along_best_axis_1e-16_ohm_m2": 13.3, "resistivity_times_mean_free_path_along_worst_axis_1e-16_ohm_m2": 14.2, "spin_polarisation_of_current_percent": 28}, "structure": {"cell": {"a": 4.568, "c": 22.427}, "sites": [["Zr", "6c", 0, 0, 0.1233], ["Zr", "6c", 0, 0, 0.3731], ["Co", "3a", 0, 0, 0], ["Co", "6c", 0, 0, 0.2506], ["Rh", "3b", 0, 0, 0.5]], "relaxed_in": "r²SCAN", "starting_structure": "a calculated one from the Alexandria database"}, "ground_state": {"method": "r²SCAN", "program": "dft", "energy_above_hull_meV_per_atom": 18, "magnetic_order": "ferromagnetic"}, "notes_on_the_results": {"notes": ["The plasma frequency is 4.02 eV in the ab plane and 4.12 along c, with a root mean square of 4.05.", "The resistivity times λ is 14.2 × 10⁻¹⁶ Ω m² in the ab plane and 13.3 along c, with a harmonic mean of 13.9.", "The mean plasma frequency is 3.23 eV for the majority spin and 2.44 eV for the minority spin, which add in squares. In these sums the two spins have 0.42 and 0.14 states per eV and atom, with root-mean-square velocities of 3.99 and 5.17 × 10⁵ m/s. With one relaxation time, the current's spin polarisation is 28%, in favour of the majority spin."]}, "run_times": {"this_property": ["r²SCAN single point with band energies, 14 runs (8 atoms, 864 k-points, spin-polarised): from 11 s (bands at 58 k-points) to 72 s (bands at 578 k-points) on 16 vCPUs, summing to 6.4 min.", "BoltzTraP2, band interpolation and Boltzmann transport, 5 runs (8 atoms): from 8 s (11 bands, 169 irreducible k-points) to 67 s (12 bands, 2,891 irreducible k-points) on 4 vCPUs (AMD EPYC), summing to 1.9 min.", "Together these used 1.8 vCPU-hours."]}}